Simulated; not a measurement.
{"formula": "La8Co2In", "space_group": "C2/m", "property": "magnetic moments under pressure", "method": {"name": "r²SCAN, from cells of slightly less and more volume with the shape and atoms relaxed, at 0 K", "program": "dft", "known_error": "In our tests of r²SCAN on three strongly magnetic metals, the net moment's fall with pressure was within 12% of the measured one in two of them, but three times too small in YFe₂, and in 29 crystals whose d ln m/d ln V was 1 or more, another meta-GGA found no magnetic order in half, and typically differed by a factor of two in the rest."}, "notes": ["The remaining notes are on the crystal's structure and ground state.", "r²SCAN puts the magnetic metals Cr, Fe and Co too low in energy beside many of their compounds, so one that has been made can seem unstable, most of all where that element is among its competing phases."], "caution": "The crystal's structure or ground state is in some doubt; see the notes after the results.", "values": {"log_moment_slope_with_log_volume": 2.46, "hydrostatic_bulk_modulus_GPa": 31.4}, "structure": {"cell": {"a": 18.316, "b": 5.133, "c": 7.973, "beta": 118.29}, "sites": [["La", "4i", 0.1013, 0, 0.4911], ["La", "4i", 0.1915, 0, 0.017], ["La", "4i", 0.3183, 0, 0.6852], ["La", "4i", 0.4501, 0, 0.2378], ["Co", "4i", 0.3116, 0, 0.374], ["In", "2a", 0, 0, 0]], "relaxed_in": "r²SCAN", "starting_structure": "a calculated one from the Alexandria database"}, "ground_state": {"method": "r²SCAN", "program": "dft", "energy_above_hull_meV_per_atom": 63, "magnetic_order": "antiferromagnetic"}, "notes_on_the_results": {"notes": ["With 2% less and more volume (steps of 0.02 in ln V), and the shape and atoms relaxed, in the same magnetic order, the pressure changes by +0.65 and −0.60 GPa, which is a bulk modulus of 31.4 GPa. Each 1% of volume changes a by −0.04%, b by 0.73% and c by −0.04%, and the angles too.", "The integral of the spin density's size, which is 0.26 μB per atom, changes by −6.11% when squeezed and by +3.75% when stretched, so d ln m/d ln V is 2.46.", "The remaining notes are on the crystal's structure and ground state.", "DFT often gives a metal weak moments that the real one lacks, so this one's may not be real.", "Against the structure on which the magnetic orders were first compared, the lowest one's relaxation strains the crystal by up to 11.8% and shifts atoms by up to 0.99 Å."]}, "run_times": {"this_property": ["r²SCAN relaxation in a fixed cell, 11 runs (22 atoms, 160 k-points, spin-polarised): from 2.5 min (2 steps) to 7.4 min (5 steps) on 16 vCPUs (AMD EPYC), summing to 57 min."]}}